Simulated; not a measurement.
{"material": "amorphous B₀.₆Sc₀.₄O₁.₅ on monolayer WSe₂", "family": "amorphous insulators on monolayer channels", "design": {"channel": "WSe2", "host": "B", "guest": "Sc", "share": 0.4, "nitrogen": 0}, "what": "one periodic stack of amorphous B₀.₆Sc₀.₄O₁.₅ and monolayer WSe₂, with two interfaces", "formula": "Sc23W12B35H8O91Se24", "method": "A stack is periodic, with one perfect trigonal prismatic sheet of 12 formula units between the two faces of a film of the insulator. The film was melted and quenched alone by the learned potential PET-MAD, with every mass set to 25 u, and four hydrogens on each face, which extra anions balance (two H₂O in an oxide). Restraints kept it within 21 Å, the anions apart, and each hydrogen on an anion near its face. That potential, with D3's dispersion, laid the sheet on the film and set the stack's height. Then r²SCAN+rVV10 relaxed its atoms for up to about eight steps at Γ, and r²SCAN at one other k-point lined up the sheet and the film's middle by the potentials at their atoms. The insulator's edges are medians over 6 cells of the glass alone, which PET-MAD quenched and r²SCAN relaxed. They are from PBE0 with 1/ε∞ of exact exchange, in one snapshot of PET-MAD's zero-point and 300 K vibrations. The sheet is cut from the 2H crystal, as r²SCAN+rVV10 relaxes that. Its edges are the free sheet's in HSE06, each moved as spin–orbit coupling moves r²SCAN's. The code is our DFT code, but for the crystal, the spin–orbit shifts and the glass's ε∞, which are VASP's.", "check_against_measurements": {"summary": "This method failed its check, against 20 barriers for holes by photoemission on MoS₂ and WS₂ of one or more layers. A change of insulator was 1.31 eV off (root mean square), where 0.5 was allowed and predicting no change gives 1.28. The values were 1.0 eV off, and the worst, one each of TiO₂ and ZnO, 2.5 eV. Three changes of channel on silica were 0.95 eV off, against 0.57. Six conduction edges by internal photoemission were from 0.4 eV too low to 1.4 eV too high. These figures are from before hydrogen was tethered to the anions in the melt. The channel's gap, which the barrier for electrons subtracts, is unchecked, as are the density, the permittivity and the bonds.", "properties": {}}, "caveats": ["The barriers rest on the dipoles of the film's faces, which the potential and the assumed amount of hydrogen set, and the standard errors leave that out. The potential feels no long-range field, and nothing keeps a film unpolarised. So a stack's barriers are for the film's middle, between faces whose own can differ by 2 eV. An insulator that is grown on a sheet may meet it quite differently, and its screening of the sheet's gap isn't included.", "A stack has a gap if r²SCAN gives it over 0.3 eV at its one k-point. The others are averaged in, and the mean is unsound if they are the majority.", "By our own rule, a cell is partly crystallised if its cations' strongest Bragg peak is over half a perfect crystal's. Glassy ones have 0.15 to 0.4 of it, and some lie between.", "The hybrid's gaps of these glasses can miss those of real films by about 2 eV either way. Silica's is 9.9 eV against a measured 8.9 (Afanas'ev and Stesmans, 2000).", "The quick quench leaves defects in some films, such as molecules of water, or silicon with under four anions."], "this_stack": {"electron_barrier_ev": 2.43, "hole_barrier_ev": 3.571, "r2scan_gap_at_one_k_point_ev": 2.303}, "mean_of_all_stacks": {"electron_barrier_ev": 2.166, "hole_barrier_ev": 3.831, "percent_with_a_gap": 100.0}, "partly_crystallised": false, "strongest_bragg_peak_of_the_cations": 0.126, "closest_pair_across_without_hydrogen": {"atoms": "Se–O", "angstrom": 3.19}, "hydrogens_on_no_anion": 0, "quench_ps": 15.3, "structure_from_learned_potential": {"lattice_angstrom": [[11.424, 0.0, 0.0], [-5.712, 9.894, 0.0], [0.0, 0.0, 26.515]], "sites_fractional": [["W", 0.1716, 0.6724, 0.0565], ["Se", 0.8377, 0.3383, 0.9944], ["Se", 0.8379, 0.3393, 0.1193], ["W", 0.3396, 0.0059, 0.056], ["Se", 0.0048, 0.6723, 0.9938], ["Se", 0.0049, 0.673, 0.119], ["W", 0.1713, 0.1734, 0.056], ["Se", 0.8377, 0.8391, 0.9935], ["Se", 0.8384, 0.8392, 0.1195], ["W", 0.3383, 0.5061, 0.057], ["Se", 0.0041, 0.1725, 0.9936], ["Se", 0.005, 0.1722, 0.1192], ["W", 0.5048, 0.8388, 0.0566], ["Se", 0.1717, 0.5054, 0.9941], ["Se", 0.1714, 0.5061, 0.1195], ["W", 0.5047, 0.3391, 0.0564], ["Se", 0.1718, 0.0058, 0.9936], ["Se", 0.1724, 0.0063, 0.1172], ["W", 0.6715, 0.6728, 0.0566], ["Se", 0.3383, 0.3402, 0.994], ["Se", 0.3379, 0.3388, 0.1193], ["W", 0.8379, 0.0054, 0.0566], ["Se", 0.5047, 0.6721, 0.9939], ["Se", 0.5049, 0.6726, 0.1196], ["W", 0.6709, 0.1716, 0.0568], ["Se", 0.3384, 0.8386, 0.9936], ["Se", 0.3381, 0.8393, 0.1191], ["W", 0.838, 0.5061, 0.0566], ["Se", 0.5056, 0.1726, 0.9938], ["Se", 0.5045, 0.1724, 0.1192], ["W", 0.0037, 0.8387, 0.0561], ["Se", 0.6715, 0.5058, 0.9937], ["Se", 0.6709, 0.5056, 0.1192], ["W", 0.005, 0.339, 0.0568], ["Se", 0.6712, 0.0055, 0.9938], ["Se", 0.6713, 0.0054, 0.1196], ["O", 0.0774, 0.7464, 0.7669], ["B", 0.8953, 0.0559, 0.7071], ["B", 0.2314, 0.8158, 0.3144], ["B", 0.3087, 0.4187, 0.7454], ["B", 0.2333, 0.897, 0.4546], ["B", 0.507, 0.1624, 0.6567], ["O", 0.861, 0.279, 0.8174], ["B", 0.4918, 0.6006, 0.2889], ["O", 0.8219, 0.2329, 0.5952], ["Sc", 0.839, 0.4087, 0.547], ["O", 0.4521, 0.6942, 0.2797], ["O", 0.5444, 0.8918, 0.4618], ["Sc", 0.1641, 0.5209, 0.5503], ["Sc", 0.9817, 0.8409, 0.7404], ["O", 0.8692, 0.0925, 0.6623], ["Sc", 0.993, 0.6967, 0.5082], ["O", 0.8776, 0.5216, 0.4033], ["Sc", 0.1685, 0.1621, 0.7641], ["O", 0.8497, 0.4305, 0.6635], ["O", 0.946, 0.9067, 0.6121], ["O", 0.1705, 0.59, 0.4142], ["O", 0.8219, 0.0242, 0.4648], ["O", 0.6662, 0.0235, 0.5598], ["O", 0.4929, 0.2629, 0.6314], ["B", 0.829, 0.0762, 0.3404], ["Sc", 0.7483, 0.5794, 0.6796], ["B", 0.5174, 0.3101, 0.5799], ["O", 0.1675, 0.0244, 0.7147], ["O", 0.0726, 0.3275, 0.5491], ["O", 0.0549, 0.8133, 0.864], ["O", 0.35, 0.641, 0.5164], ["B", 0.4213, 0.6351, 0.5582], ["O", 0.3354, 0.1989, 0.8065], ["O", 0.5426, 0.4681, 0.478], ["O", 0.6202, 0.3048, 0.55], ["O", 0.9224, 0.0641, 0.5623], ["O", 0.4768, 0.0381, 0.6269], ["Sc", 0.3673, 0.6924, 0.4352], ["O", 0.7313, 0.0761, 0.3666], ["O", 0.3326, 0.8606, 0.4499], ["Sc", 0.7208, 0.1338, 0.4373], ["B", 0.8492, 0.894, 0.3207], ["B", 0.8364, 0.6151, 0.4054], ["O", 0.8048, 0.2955, 0.738], ["O", 0.9676, 0.1763, 0.3482], ["O", 0.2497, 0.9389, 0.6527], ["B", 0.7178, 0.5679, 0.7897], ["O", 0.1436, 0.6498, 0.7], ["Sc", 0.1193, 0.7219, 0.6356], ["Sc", 0.024, 0.2202, 0.6114], ["O", 0.6598, 0.7086, 0.4694], ["O", 0.0246, 0.5429, 0.5134], ["O", 0.6446, 0.2007, 0.6728], ["Sc", 0.3341, 0.3636, 0.4076], ["O", 0.7784, 0.6673, 0.6121], ["O", 0.4449, 0.5674, 0.4285], ["O", 0.6065, 0.7408, 0.7436], ["O", 0.1988, 0.3115, 0.3493], ["B", 0.9102, 0.9399, 0.5683], ["B", 0.4042, 0.7481, 0.3144], ["O", 0.4093, 0.2502, 0.8916], ["O", 0.0599, 0.9763, 0.8047], ["O", 0.0933, 0.5165, 0.3327], ["O", 0.6249, 0.9039, 0.6849], ["O", 0.4285, 0.4839, 0.2615], ["B", 0.7394, 0.3288, 0.6962], ["O", 0.0688, 0.0395, 0.4398], ["Sc", 0.6766, 0.6114, 0.5445], ["O", 0.1521, 0.7439, 0.3545], ["O", 0.8449, 0.8455, 0.5294], ["B", 0.2018, 0.0765, 0.4352], ["O", 0.5948, 0.6275, 0.3222], ["O", 0.8626, 0.8794, 0.3709], ["O", 0.4102, 0.1234, 0.7019], ["Sc", 0.5219, 0.2726, 0.4811], ["O", 0.2336, 0.2511, 0.6085], ["O", 0.219, 0.0421, 0.873], ["O", 0.6389, 0.2625, 0.8015], ["O", 0.0348, 0.5174, 0.6095], ["Sc", 0.5082, 0.3012, 0.7601], ["O", 0.1118, 0.0751, 0.3366], ["O", 0.3442, 0.5435, 0.5954], ["O", 0.9714, 0.4868, 0.8824], ["O", 0.165, 0.1473, 0.5277], ["O", 0.7944, 0.5537, 0.83], ["B", 0.2762, 0.0326, 0.6907], ["B", 0.5515, 0.5816, 0.457], ["O", 0.8832, 0.3201, 0.4128], ["Sc", 0.0373, 0.1851, 0.4929], ["O", 0.3391, 0.0126, 0.2279], ["O", 0.9295, 0.737, 0.4285], ["B", 0.3211, 0.1629, 0.8564], ["Sc", 0.6772, 0.0561, 0.6387], ["O", 0.955, 0.7481, 0.6711], ["Sc", 0.0707, 0.379, 0.3858], ["O", 0.9908, 0.1483, 0.7388], ["B", 0.7641, 0.1577, 0.5523], ["B", 0.0952, 0.1825, 0.3425], ["O", 0.907, 0.832, 0.2926], ["O", 0.6866, 0.3168, 0.436], ["O", 0.1934, 0.3611, 0.7742], ["B", 0.222, 0.9766, 0.2522], ["O", 0.1876, 0.9034, 0.2971], ["O", 0.3182, 0.1961, 0.4416], ["B", 0.602, 0.5385, 0.3561], ["O", 0.3903, 0.2301, 0.5493], ["B", 0.0969, 0.6449, 0.7461], ["O", 0.1269, 0.0035, 0.2337], ["O", 0.3363, 0.8137, 0.2927], ["B", 0.7565, 0.2761, 0.7876], ["O", 0.0059, 0.7452, 0.5831], ["O", 0.1615, 0.8725, 0.4953], ["B", 0.35, 0.928, 0.6241], ["Sc", 0.8634, 0.8783, 0.4462], ["O", 0.6672, 0.3942, 0.7122], ["O", 0.519, 0.0848, 0.4659], ["O", 0.81, 0.9798, 0.3031], ["O", 0.5841, 0.486, 0.791], ["Sc", 0.0541, 0.8934, 0.361], ["Sc", 0.6691, 0.881, 0.5152], ["B", 0.8132, 0.3884, 0.4169], ["O", 0.2217, 0.9704, 0.4139], ["Sc", 0.013, 0.3476, 0.7515], ["B", 0.5174, 0.6192, 0.723], ["Sc", 0.006, 0.6363, 0.8369], ["O", 0.8004, 0.227, 0.5082], ["O", 0.0239, 0.3644, 0.6733], ["Sc", 0.4022, 0.4218, 0.6369], ["O", 0.4116, 0.7429, 0.364], ["B", 0.9205, 0.7695, 0.617], ["O", 0.8246, 0.9204, 0.7235], ["B", 0.6811, 0.8544, 0.7156], ["O", 0.7233, 0.5987, 0.3832], ["O", 0.5561, 0.5654, 0.6846], ["O", 0.5594, 0.713, 0.5602], ["O", 0.8025, 0.5526, 0.5204], ["O", 0.0562, 0.5363, 0.7787], ["B", 0.9717, 0.4361, 0.6507], ["B", 0.4663, 0.952, 0.4617], ["B", 0.1377, 0.6143, 0.3667], ["O", 0.5376, 0.4492, 0.5853], ["O", 0.3046, 0.8091, 0.6017], ["O", 0.3378, 0.3294, 0.7202], ["O", 0.3863, 0.5551, 0.7408], ["B", 0.1085, 0.941, 0.8467], ["O", 0.1553, 0.3344, 0.4444], ["O", 0.4996, 0.4139, 0.3646], ["O", 0.7971, 0.6607, 0.7541], ["B", 0.2614, 0.208, 0.5619], ["H", 0.9501, 0.8793, 0.2615], ["H", 0.1499, 0.0434, 0.2003], ["H", 0.3881, 0.9725, 0.2429], ["H", 0.4465, 0.4167, 0.2756], ["H", 0.8877, 0.3362, 0.8483], ["H", 0.9698, 0.4729, 0.9181], ["H", 0.4729, 0.3351, 0.8763], ["H", 0.7382, 0.4705, 0.8481]]}, "structure_after_r2scan": {"lattice_angstrom": [[11.424, 0.0, 0.0], [-5.712, 9.894, 0.0], [0.0, 0.0, 26.515]], "sites_fractional": [["W", 0.2253, 0.6771, 0.0582], ["Se", 0.8923, 0.3427, 0.9963], ["Se", 0.892, 0.3437, 0.1212], ["W", 0.3932, 0.0108, 0.0575], ["Se", 0.059, 0.6766, 0.9948], ["Se", 0.0588, 0.6778, 0.1211], ["W", 0.2257, 0.1775, 0.0574], ["Se", 0.8917, 0.8437, 0.9945], ["Se", 0.8924, 0.8436, 0.1206], ["W", 0.3923, 0.5109, 0.0585], ["Se", 0.0588, 0.1775, 0.9948], ["Se", 0.0592, 0.1762, 0.121], ["W", 0.5589, 0.8433, 0.0581], ["Se", 0.2255, 0.5103, 0.9953], ["Se", 0.2259, 0.511, 0.1216], ["W", 0.5584, 0.3431, 0.0578], ["Se", 0.226, 0.0104, 0.9944], ["Se", 0.2256, 0.0098, 0.1193], ["W", 0.7252, 0.6772, 0.0578], ["Se", 0.3923, 0.3452, 0.9951], ["Se", 0.3919, 0.3431, 0.121], ["W", 0.8923, 0.0104, 0.0578], ["Se", 0.5583, 0.6766, 0.995], ["Se", 0.5593, 0.6773, 0.1214], ["W", 0.7245, 0.1764, 0.0583], ["Se", 0.3923, 0.8432, 0.995], ["Se", 0.3925, 0.8442, 0.121], ["W", 0.8925, 0.5109, 0.0582], ["Se", 0.5594, 0.1771, 0.9947], ["Se", 0.5583, 0.1768, 0.1211], ["W", 0.0582, 0.8432, 0.0573], ["Se", 0.7254, 0.5102, 0.9949], ["Se", 0.725, 0.5102, 0.1208], ["W", 0.0598, 0.3438, 0.0585], ["Se", 0.7251, 0.0102, 0.9951], ["Se", 0.7256, 0.01, 0.1211], ["O", 0.0558, 0.7381, 0.7677], ["B", 0.8789, 0.0517, 0.7067], ["B", 0.2262, 0.8188, 0.313], ["B", 0.2921, 0.4152, 0.7456], ["B", 0.2213, 0.8984, 0.4541], ["B", 0.4886, 0.1559, 0.6567], ["O", 0.8446, 0.2748, 0.8151], ["B", 0.4844, 0.595, 0.2861], ["O", 0.8075, 0.2297, 0.5953], ["Sc", 0.8283, 0.4077, 0.5471], ["O", 0.4331, 0.6804, 0.2802], ["O", 0.5325, 0.8944, 0.4625], ["Sc", 0.1517, 0.5203, 0.5499], ["Sc", 0.9641, 0.8362, 0.7415], ["O", 0.8529, 0.0865, 0.6615], ["Sc", 0.9803, 0.6973, 0.5087], ["O", 0.8673, 0.5219, 0.4036], ["Sc", 0.1525, 0.1584, 0.7656], ["O", 0.8315, 0.4265, 0.6604], ["O", 0.9387, 0.9113, 0.6108], ["O", 0.1622, 0.5933, 0.4123], ["O", 0.8086, 0.0235, 0.4636], ["O", 0.6502, 0.0217, 0.5597], ["O", 0.4707, 0.2531, 0.6306], ["B", 0.8188, 0.0774, 0.3404], ["Sc", 0.7292, 0.58, 0.678], ["B", 0.5047, 0.3091, 0.5804], ["O", 0.1518, 0.0218, 0.7153], ["O", 0.058, 0.3264, 0.5495], ["O", 0.0311, 0.807, 0.8637], ["O", 0.3367, 0.6429, 0.516], ["B", 0.4089, 0.6346, 0.5572], ["O", 0.3203, 0.1936, 0.8073], ["O", 0.5333, 0.4734, 0.4806], ["O", 0.605, 0.3006, 0.5502], ["O", 0.9041, 0.0615, 0.5607], ["O", 0.4589, 0.0306, 0.6275], ["Sc", 0.3578, 0.6957, 0.435], ["O", 0.7202, 0.0759, 0.3667], ["O", 0.3208, 0.8627, 0.4482], ["Sc", 0.7072, 0.1328, 0.4372], ["B", 0.8431, 0.8978, 0.3189], ["B", 0.8256, 0.6151, 0.4065], ["O", 0.7902, 0.2989, 0.7362], ["O", 0.9568, 0.1785, 0.348], ["O", 0.2329, 0.9316, 0.6545], ["B", 0.7017, 0.5658, 0.7882], ["O", 0.1158, 0.6364, 0.7005], ["Sc", 0.1, 0.717, 0.6368], ["Sc", 0.0078, 0.2169, 0.6115], ["O", 0.6485, 0.7128, 0.4675], ["O", 0.0114, 0.5417, 0.5127], ["O", 0.6275, 0.1977, 0.6722], ["Sc", 0.32, 0.3645, 0.4084], ["O", 0.7658, 0.6756, 0.612], ["O", 0.4307, 0.5665, 0.43], ["O", 0.5884, 0.7392, 0.7446], ["O", 0.1876, 0.3182, 0.3494], ["B", 0.8993, 0.9403, 0.5669], ["B", 0.3949, 0.744, 0.3145], ["O", 0.414, 0.2145, 0.8898], ["O", 0.0412, 0.9722, 0.8046], ["O", 0.0758, 0.5165, 0.332], ["O", 0.6083, 0.9058, 0.6872], ["O", 0.4375, 0.4896, 0.253], ["B", 0.7223, 0.3283, 0.6942], ["O", 0.0551, 0.0408, 0.4401], ["Sc", 0.6654, 0.6121, 0.5449], ["O", 0.143, 0.747, 0.3524], ["O", 0.8359, 0.845, 0.528], ["B", 0.1878, 0.0775, 0.4362], ["O", 0.584, 0.6209, 0.321], ["O", 0.8594, 0.8801, 0.3687], ["O", 0.3939, 0.1189, 0.7023], ["Sc", 0.5091, 0.2739, 0.4816], ["O", 0.2177, 0.2509, 0.6089], ["O", 0.1984, 0.0351, 0.8731], ["O", 0.6235, 0.2607, 0.7999], ["O", 0.0189, 0.5136, 0.6085], ["Sc", 0.4921, 0.2979, 0.7598], ["O", 0.1053, 0.0823, 0.3361], ["O", 0.3336, 0.54, 0.5937], ["O", 0.9352, 0.4684, 0.8803], ["O", 0.149, 0.1464, 0.5284], ["O", 0.7797, 0.553, 0.8279], ["B", 0.2595, 0.0279, 0.6915], ["B", 0.5399, 0.5839, 0.4575], ["O", 0.8702, 0.319, 0.4138], ["Sc", 0.0222, 0.1849, 0.4926], ["O", 0.3562, 0.0257, 0.2307], ["O", 0.9162, 0.7346, 0.4311], ["B", 0.3107, 0.1477, 0.8561], ["Sc", 0.6614, 0.0535, 0.6388], ["O", 0.9404, 0.749, 0.6711], ["Sc", 0.0567, 0.3813, 0.3855], ["O", 0.975, 0.1449, 0.738], ["B", 0.7491, 0.1554, 0.5524], ["B", 0.0861, 0.1881, 0.342], ["O", 0.9003, 0.8382, 0.2891], ["O", 0.6766, 0.321, 0.438], ["O", 0.1762, 0.3565, 0.774], ["B", 0.2363, 0.9926, 0.252], ["O", 0.1882, 0.9105, 0.2952], ["O", 0.3043, 0.1971, 0.4425], ["B", 0.5918, 0.5369, 0.357], ["O", 0.3775, 0.24, 0.5488], ["B", 0.075, 0.6363, 0.7472], ["O", 0.1506, 0.0322, 0.2336], ["O", 0.3292, 0.811, 0.2924], ["B", 0.7412, 0.2747, 0.7857], ["O", 0.9919, 0.7438, 0.5835], ["O", 0.1511, 0.8717, 0.4954], ["B", 0.3324, 0.9198, 0.6256], ["Sc", 0.8499, 0.8765, 0.4444], ["O", 0.6495, 0.3934, 0.7098], ["O", 0.5049, 0.0864, 0.4655], ["O", 0.8003, 0.9818, 0.3029], ["O", 0.5681, 0.4832, 0.7891], ["Sc", 0.0517, 0.901, 0.3575], ["Sc", 0.6601, 0.8836, 0.5151], ["B", 0.8024, 0.3895, 0.4181], ["O", 0.2084, 0.9724, 0.414], ["Sc", 0.9948, 0.3434, 0.7513], ["B", 0.5001, 0.6178, 0.7238], ["Sc", 0.9898, 0.631, 0.8387], ["O", 0.787, 0.2245, 0.5083], ["O", 0.0051, 0.3595, 0.6726], ["Sc", 0.3897, 0.4189, 0.637], ["O", 0.4078, 0.7469, 0.3642], ["B", 0.9089, 0.773, 0.617], ["O", 0.8077, 0.9168, 0.7238], ["B", 0.6642, 0.8533, 0.7169], ["O", 0.714, 0.6006, 0.3836], ["O", 0.5392, 0.5668, 0.6845], ["O", 0.5473, 0.7131, 0.5587], ["O", 0.7907, 0.5514, 0.5222], ["O", 0.0408, 0.5312, 0.781], ["B", 0.9542, 0.4318, 0.6495], ["B", 0.4535, 0.9536, 0.4612], ["B", 0.1256, 0.6165, 0.3652], ["O", 0.5357, 0.4512, 0.5892], ["O", 0.2864, 0.8005, 0.6034], ["O", 0.3224, 0.3268, 0.7203], ["O", 0.3689, 0.5518, 0.7415], ["B", 0.0876, 0.9355, 0.847], ["O", 0.1408, 0.336, 0.4448], ["O", 0.4898, 0.4141, 0.3683], ["O", 0.7787, 0.6584, 0.7522], ["B", 0.2466, 0.2106, 0.5621], ["H", 0.9298, 0.8773, 0.256], ["H", 0.1807, 0.0824, 0.2024], ["H", 0.3973, 0.9775, 0.2456], ["H", 0.4728, 0.4307, 0.2602], ["H", 0.8738, 0.3368, 0.8458], ["H", 0.9256, 0.4452, 0.9155], ["H", 0.4872, 0.2946, 0.875], ["H", 0.7258, 0.4716, 0.8474]]}, "definitions": "The barrier for holes is the channel's valence edge less the insulator's, and that for electrons is the insulator's conduction edge less the channel's. By our own rule, the glass's valence edge passes over one filled level for every 20 anions, which in oxides usually puts it 0.2 to 0.7 eV under the highest, and with nitrogen can put it further. Its conduction edge passes over up to as many empty levels that are spread over fewer than ten atoms.", "run_times": ["r²SCAN and HSE06 on the channel in our DFT code, 2 runs (3 to 12 atoms): 24 to 45 s each on 16 vCPUs (AMD EPYC, Intel Xeon).", "melt, quench and vibrations of the glass with PET-MAD, 6 runs (120 atoms): 2,357 to 3,299 s each on 4 vCPUs (AMD EPYC).", "r²SCAN relaxation of the glass in our DFT code, 6 runs (120 atoms): 150 to 556 s each on 16 vCPUs (AMD EPYC).", "levels of the glass in our DFT code, once with HSE06 and twice with dielectric-dependent PBE0, 6 runs (120 atoms): 279 to 596 s each on 16 vCPUs (AMD EPYC, Intel Xeon).", "melt and quench of the film with PET-MAD, 16 runs (157 atoms): 1,929 to 2,889 s each on 4 vCPUs (AMD EPYC).", "relaxation of the sheet on the film with PET-MAD and D3, 16 runs (193 atoms): 492 to 846 s each on 4 vCPUs (AMD EPYC).", "r²SCAN+rVV10 relaxation of the stack in our DFT code, 16 runs (193 atoms): 77 to 153 s each on 16 vCPUs (AMD EPYC, Intel Xeon)."]}